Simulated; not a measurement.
{"formula": "CrRh12Zn3", "space_group": "P4/mmm", "property": "relaxed structure and formation energy", "method": {"name": "r²SCAN", "program": "dft", "known_error": "On magnetic metals in our tests, it missed measured formation enthalpies by 0.08 eV per atom and volumes by 2% on average. Its competing phases and elements may have used any of our builds. Put on one zero, their energies agreed within 0.13 meV per atom in nine of ten, but about one magnetic run in fifty ended in another state."}, "notes": ["A learned potential took the relaxation's first steps, and DFT finished it. No distortion of lower symmetry was looked for, except any that an order of spins or orbitals brings, so the crystal may be unstable against one.", "The hull is built from a list of measured and predicted phases of these elements, in the same method. Most of those were relaxed by a learned potential and then loosely by DFT, which in a few left the potential's cell as it was.", "In our tests the cohesive energies of 22 transition metals missed by 0.4 eV per atom on average, and a compound carries its elements' errors in proportion.", "The states at the Fermi level are averaged over about 0.1 eV.", "A label such as Rh1 counts that element's sites, in the structure's order.", "The formation energy is relative to antiferromagnetic bcc Cr, fcc Rh and hcp Zn.", "Our list of phases has no other structure of this formula, so none was compared.", "r²SCAN puts the magnetic metals Cr, Fe and Co too low in energy beside many of their compounds, so one that has been made can seem unstable, most of all where that element is among its competing phases. In our tests, the formation energies of CoSb, Co₂P, Zr₂Co, HfCo₂, FeGe, FeSi and Cr₃Si lay about 0.1 to 0.2 eV per atom above measured ones, but those of Pt's alloys with Cr or Fe (CrPt₃, FePt, FePt₃ and Fe₃Pt) lay about as far below.", "r²SCAN can give a metal moments that are too large, or that the real one lacks, and can choose the wrong order."], "values": {"formation_energy_eV_per_atom": -0.14, "energy_above_hull_meV_per_atom": 62, "cohesive_energy_eV_per_atom": 4.71, "band_gap_eV": 0.0, "states_at_fermi_level_per_eV_per_atom": 0.99, "unenhanced_sommerfeld_coefficient_mJ_per_K2_per_mol_of_atoms": 2.33, "density_g_per_cm3": 11.31, "volume_Å3_per_atom": 13.61, "magnetic_order": "antiferromagnetic", "kind_of_order_is_decided_in_this_method": true, "net_moment_μB_per_formula_unit": 0.0, "dimensions_of_bonding": 3, "is_polar": false, "nearest_neighbours_Å": {"Cr–Rh": 2.66, "Rh–Rh": 2.66, "Rh–Zn": 2.68}, "neighbours": {"Cr": "12 Rh (8 at 2.66 and 4 at 2.68 Å) [cuboctahedron]", "Rh1": "8 Rh at 2.66 Å and 4 Cr at 2.68 Å [cuboctahedron]", "Rh2, Rh3 and Rh5": "4 Zn at 2.68 Å and 8 Rh at 2.68 to 2.69 Å [cuboctahedron]", "Rh4": "2 Cr at 2.66 Å, 8 Rh (2 at 2.66, 4 at 2.68 and 2 at 2.69 Å) and 2 Zn at 2.71 Å [cuboctahedron]", "Zn1 and Zn2": "12 Rh at 2.68 to 2.71 Å [cuboctahedron]"}, "shortest_distances_of_other_pairs_Å": {"Cr–Cr": 3.79, "Zn–Zn": 3.79, "Cr–Zn": 3.81}, "lowest_mixture_of_other_formulas": [{"formula": "RhZn", "space_group": "Pm-3m", "share_of_atoms": 0.375, "formation_energy_eV_per_atom": -0.436, "structure_is_from": "the Materials Project"}, {"formula": "Rh", "share_of_atoms": 0.375}, {"formula": "CrRh3", "space_group": "Pm-3m", "share_of_atoms": 0.25, "formation_energy_eV_per_atom": -0.155, "structure_is_from": "the Materials Project"}], "energy_above_that_mixture_meV_per_atom": 62}, "structure": {"cell": {"a": 3.785, "c": 15.198}, "sites": [["Cr", "1a", 0, 0, 0], ["Rh", "1c", 0.5, 0.5, 0], ["Rh", "1d", 0.5, 0.5, 0.5], ["Rh", "2h", 0.5, 0.5, 0.2488], ["Rh", "4i", 0, 0.5, 0.1229], ["Rh", "4i", 0, 0.5, 0.3749], ["Zn", "1b", 0, 0, 0.5], ["Zn", "2g", 0, 0, 0.2504]], "relaxed_in": "r²SCAN", "before_relaxation": {"source": "a calculated one from the Alexandria database", "space_group": "P4/mmm", "cell": {"a": 3.819, "c": 15.366}, "sites": [["Cr", "1a", 0, 0, 0], ["Rh", "1c", 0.5, 0.5, 0], ["Rh", "1d", 0.5, 0.5, 0.5], ["Rh", "2h", 0.5, 0.5, 0.2483], ["Rh", "4i", 0, 0.5, 0.1206], ["Rh", "4i", 0, 0.5, 0.3745], ["Zn", "1b", 0, 0, 0.5], ["Zn", "2g", 0, 0, 0.2492]]}}, "run_times": {"relaxation_and_ground_state": ["The learned potential PET-OMat, first guess at the structure, which DFT may not use (16 atoms): 7 s on 4 vCPUs (Intel Xeon).", "r²SCAN single point (16 atoms, 36 k-points, spin-polarised): 74 s on 4 vCPUs (Intel Xeon).", "r²SCAN relaxation, 2 runs (spin-polarised): 29 s (16 atoms, 196 k-points, 5 steps) and 35 s (32 atoms, 100 k-points, 4 steps) on 16 vCPUs (Intel Xeon).", "r²SCAN single point (16 atoms, 256 k-points, light settings): 30 s on 4 vCPUs (Intel Xeon).", "r²SCAN single point, 8 runs (spin-polarised): from 14 s (16 atoms, 256 k-points, light settings) to 2.1 min (32 atoms, 486 k-points) on 16 vCPUs (Intel Xeon), summing to 6.1 min.", "r²SCAN single point with band energies (32 atoms, 486 k-points, bands at 69 k-points, spin-polarised): 2.7 min on 16 vCPUs (Intel Xeon).", "Together these used 2.8 vCPU-hours."]}}